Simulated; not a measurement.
{"formula": "BaSrMnSe3", "space_group": "Pnma", "property": "surface energy and band edges", "of": {"face": "(1 0 0)", "termination": "Ba, with Se at 0.49 Å beneath it as cut"}, "method": {"name": "r²SCAN+rVV10 on a slab, with HSE06 for the band edges that are marked so", "program": "dft", "known_error": "Magnets with a gap are untested, and on ten faces of other crystals ionisation energies were on average 0.8 eV too low in r²SCAN and 0.4 eV off in HSE06, and up to 1.7 and 1.1 too low."}, "notes": ["The slab was started in the crystal's magnetic order, and no other was tried at the face.", "The band edges are the crystal's own, and leave out the face's states in the gap.", "The moments are sizes, for each element's outermost atoms, however deep those lie. Each is within a sphere whose radius is about 0.4 of its atom's shortest bond, so a change in that bond at the face changes the value by that alone.", "The cut parts a slightly buckled plane of atoms, and a face that ends in the whole plane can have very different values.", "The cut breaks 7.9 Ba–Se (3.32 to 3.47 Å), 5.3 Sr–Se (3.18 to 3.19 Å) and 2.6 Mn–Se (2.49 Å) bonds per nm², for the two new faces together.", "The slab's atoms weren't shaken in DFT, so any distortion that orders the orbitals at the face may have been missed. In our tests with a U on six faces whose ions have a choice of orbitals, shaking lowered two surface energies, by 12 and 23%.", "The slab is bare and stoichiometric. A learned potential (PET-OMat) chose its cut and starting positions, from which r²SCAN+rVV10 relaxed it, with its middle held. A reconstruction may have been missed.", "The remaining notes are on the crystal's structure and ground state.", "Without a U, the gap in r²SCAN+rVV10 of a compound with moments on an open d shell can be several times too narrow.", "r²SCAN+rVV10 can choose the wrong magnetic order, or give one to a crystal that really has none."], "values": {"surface_energy_J_per_m2": 0.8, "ionisation_energy_eV": 4.26, "electron_affinity_eV": 2.4, "ionisation_energy_hse06_eV": 4.65, "electron_affinity_hse06_eV": 2.1, "gap_at_face_eV": 1.71, "filled_surface_states_above_valence_top_eV": 0.14, "tensile_surface_stress_averaged_over_directions_N_per_m": 0.1, "outer_atoms_move_out_from_slab_middle_A": {"Ba": -0.36}, "moment_within_spheres_of_topmost_atoms_μB": {"Mn": 4.17}, "their_moment_within_spheres_in_the_crystal_μB": {"Mn": 4.15}}, "structure": {"cell": {"a": 8.972, "b": 4.302, "c": 17.705}, "sites": [["Ba", "4c", 0.2396, 0.25, 0.0408], ["Sr", "4c", 0.0774, 0.25, 0.7821], ["Mn", "4c", 0.1286, 0.25, 0.3639], ["Se", "4c", 0.0048, 0.25, 0.6016], ["Se", "4c", 0.1854, 0.25, 0.226], ["Se", "4c", 0.3823, 0.25, 0.4206]], "relaxed_in": "r²SCAN+rVV10", "starting_structure": "a calculated one from the Open Quantum Materials Database", "slab": {"atoms": 144, "thickness_A": 26.9, "surface_cell": {"a": 8.6, "b": 17.7, "gamma": 90.0}}}, "ground_state": {"method": "r²SCAN+rVV10", "program": "dft", "energy_above_hull_meV_per_atom": 12, "magnetic_order": "antiferromagnetic"}, "notes_on_the_results": {"notes": ["Another cut of this face gives 0.77 J/m²."]}, "run_times": {"this_property": ["The learned potential PET-OMat, first guess at the structure, which DFT may not use (48 atoms): 8 s on 4 vCPUs (AMD EPYC).", "The learned potential PET-OMat, screening and relaxations of candidate slabs, 4 runs: from 63 s (at most 96 atoms, 1 face) to 5.7 min (at most 144 atoms, 7 faces) on 16 vCPUs, summing to 11 min.", "r²SCAN+rVV10 single point, 17 runs (spin-polarised): from 40 s (48 atoms, 18 k-points) to 13 min (144 atoms, 6 k-points, cell with vacuum) on 16 vCPUs (Intel Xeon), summing to 76 min.", "r²SCAN+rVV10 single point, 2 runs (144 atoms, 6 k-points, spin-polarised, cell with vacuum): 7.7 to 8.9 min each on 32 vCPUs (Intel Xeon).", "r²SCAN+rVV10 relaxation in a fixed cell, 10 runs (spin-polarised, cell with vacuum): from 89 s (48 atoms, 4 k-points, 4 steps) to 9.1 min (144 atoms, 2 k-points, 7 steps) on 16 vCPUs, summing to 41 min.", "r²SCAN+rVV10 single point with band energies, 5 runs (spin-polarised): from 31 s (48 atoms, 8 k-points, bands at 1 k-point) to 24 min (144 atoms, 6 k-points, bands at 11 k-points, cell with vacuum) on 16 vCPUs, summing to 52 min.", "r²SCAN+rVV10 single point with band energies, 2 runs (144 atoms, 6 k-points, bands at 14 k-points, spin-polarised, cell with vacuum): 23 to 30 min each on 32 vCPUs (Intel Xeon).", "HSE06 single point with band energies (48 atoms, 4 k-points, bands at 1 k-point, spin-polarised): 76 s on 32 vCPUs (AMD EPYC).", "HSE06 single point, 5 runs (spin-polarised, cell with vacuum): from 6.5 min (48 atoms, 4 k-points) to 30 min (96 atoms, 2 k-points) on 16 vCPUs (Intel Xeon), summing to 89 min.", "Together these used 110 vCPU-hours.", "These runs were for 5 cuts of its faces together."]}}